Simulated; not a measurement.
{"formula": "LaYCr2C3", "space_group": "Cm", "property": "magnetic moments under pressure", "method": {"name": "r²SCAN, from cells of slightly less and more volume with the shape and atoms relaxed, at 0 K", "program": "dft", "known_error": "In our tests of r²SCAN on three strongly magnetic metals, the net moment's fall with pressure was within 12% of the measured one in two of them, but three times too small in YFe₂, and in 29 crystals whose d ln m/d ln V was 1 or more, another meta-GGA found no magnetic order in half, and typically differed by a factor of two in the rest."}, "notes": ["The remaining notes are on the crystal's structure and ground state.", "r²SCAN puts the magnetic metals Cr, Fe and Co too low in energy beside many of their compounds, so one that has been made can seem unstable, most of all where that element is among its competing phases.", "r²SCAN can give a metal moments that are too large, or that the real one lacks, and can choose the wrong order."], "structure": {"cell": {"a": 10.449, "b": 3.482, "c": 5.735, "beta": 104.68}, "sites": [["La", "2a", 0, 0, 0], ["Y", "2a", 0.2042, 0, 0.6394], ["Cr", "2a", 0.443, 0, 0.4301], ["Cr", "2a", 0.7591, 0, 0.2276], ["C", "2a", 0.3035, 0, 0.1081], ["C", "2a", 0.6038, 0, 0.338], ["C", "2a", 0.8899, 0, 0.5397]], "relaxed_in": "r²SCAN", "starting_structure": "a calculated one from the Open Quantum Materials Database"}, "values": {"log_moment_slope_with_log_volume": 5.19, "hydrostatic_bulk_modulus_GPa": 132}, "ground_state": {"method": "r²SCAN", "program": "dft", "energy_above_hull_meV_per_atom": 43, "magnetic_order": "antiferromagnetic"}, "notes_on_the_results": {"notes": ["With 2% less and more volume (steps of 0.02 in ln V), and the shape and atoms relaxed, in the same magnetic order, the pressure changes by +2.76 and −2.52 GPa, which is a bulk modulus of 132 GPa. Each 1% of volume changes a by 0.30%, b by 0.41% and c by 0.30%, and the angles too.", "The integral of the spin density's size, which is 0.39 μB per atom, changes by −10.46% when squeezed and by +10.29% when stretched, so d ln m/d ln V is 5.19."]}, "run_times": {"this_property": ["r²SCAN relaxation in a fixed cell, 7 runs (14 atoms, 432 k-points, spin-polarised): from 44 s (2 steps) to 93 s (5 steps) on 16 vCPUs (AMD EPYC), summing to 7.8 min."]}}